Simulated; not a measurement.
{"property": "core-level binding energies and their shifts (XPS)", "surface": "bare TiN(100)", "species": "ZrCl4 (zirconium tetrachloride), adsorbed whole. Its Zr is bonded to 1 N of the surface; 4 of its Cl are each bonded to 1 Ti of the surface.", "structure_from": "r²SCAN+rVV10 in our DFT code relaxed it, after a search with a learned potential. It's the lowest structure found in which the adsorbate stays whole, and its reactions, which may lead lower, weren't searched for. In that functional it lies at -3.86 eV from the clean slab and the free adsorbate.", "series": ["Core levels after adsorption of compounds of Zr on bare TiN(100), changing the ligands", "Core levels after adsorption of the compounds MCl4 on bare TiN(100), changing the central atom M", "Core levels after adsorption of ZrCl4 on the bare (100) faces of cubic nitrides and carbides, changing the compound", "Core levels after adsorption of ZrCl4 on the metals, nitrides and oxides that meet in selective deposition, changing the surface"], "slab": "The slab was cut from the bulk crystal, with 4 atomic layers. The lowest 2 are held at the bulk's places. Here its cell has 52 Ti, 52 N, Zr and 4 Cl in all, on 1.16 nm², which makes 0.86 of the added species per nm².", "definition": "A binding energy is the energy that takes one electron out of that atom's core shell, with the other electrons relaxed and the nuclei held, as in the main line of an X-ray photoelectron spectrum (XPS). It counts from the Fermi level. For a shift from a gas, the clean face's work function is added. A shift is this line less the other, so that a positive one is a higher binding energy. Its initial-state part is the change in the depth of the shell's Kohn–Sham level without a hole, and its final-state part is the rest, which is negative where the hole is better screened. Satellites, multiplets and vibrations are left out.", "method": "Plane-wave PAW DFT in VASP 6.6.1, in r²SCAN, RPBE and PBEsol, all on that one structure, with a cutoff of 450 eV, real-space projectors, Gaussian smearing of 0.15 eV, a Γ-centred 3×3 mesh, and the Coulomb kernel cut off across the vacuum. The PAW files are Ti_sv, N_GW, Zr_sv and Cl_GW. Each energy is the difference of two self-consistent total energies, with and without the hole (ΔSCF). The hole is spherical and has no spin, and the rest of the core is frozen. The runs have no spin. The electron goes to the Fermi level. Our own classical correction, for a charge and its mirror image with the calculated dipole, takes out the repulsion of the hole's periodic images. Charges are Bader's, from critic2, and count the hole's own. They're only a rough guide to a shift, since a hole makes its atom's basin swell, and the border between two atoms of one element moves easily. So a species' gain of Bader electrons overstates what the hole draws from the slab, most of all where its atom is bonded to the surface. A bond here is a distance within about 0.4 Å of the sum of two covalent radii.", "scale": "The calculation gives only differences, so each functional is made to match one measured line of each element, which no shift depends on: Zr 3d5/2 at 178.8 eV from the Fermi level in zirconium (as given by the X-Ray Data Booklet); Cl 2p3/2 at 207.39 eV in HCl gas (as given by Beach, 1985); Ti 2p3/2 at 453.8 eV from the Fermi level in titanium (as given by the X-Ray Data Booklet); N 1s at 405.52 eV in NH3 gas (as given by Jana and Herbert, 2023).", "known_errors": "Our lab check was on faces of metals, clean and with atoms or small molecules. r²SCAN missed 19 measured shifts of the substrate's own top atoms by 0.07 eV on average, or 20% of their mean size (RPBE by 0.06 eV and PBEsol by 0.06 eV), and by 0.1 at most, and had the right sign in 15 of the 15 of 0.2 eV or more. It missed 34 binding energies by 0.20 eV on average, or 0.05% (RPBE by 0.26 eV and PBEsol by 0.27 eV), and by 0.7 at most. In a change of those from one species or surface to another it missed by 0.29 eV, or 23% of the changes' mean size. That met our own marks. It had no case like this one, with such a species on this sort of substrate, so these values' errors may be larger. A transition metal's own line in a compound is less sure: r²SCAN missed 6 measured shifts of Ti, Cr, Fe and Co between gases by 0.45 eV on average, or 18% (HSE06 by 0.30 eV). The scale of Zr and Ti is set in a metallic crystal, and carries over to other materials less well. On such scales r²SCAN's binding energies of gases were off from measurements by -0.1 to +0.1 eV for Sn, -1.2 to -0.3 eV for Ti, -1.1 to -0.3 eV for Cr, +0.3 to +0.4 eV for Fe and +0.2 to +0.9 eV for Co (at most 0.3%), and no other element was tested. A distance between such a line and another element's has that error too, and shifts between like compounds should be surer. On the molecules by which we chose the PAW files, r²SCAN's shifts differed on average from those of all-electron PySCF, whose whole core relaxes, by 0.05 eV for Zr (2%; 4 molecules; 0.05 eV in the final-state part alone), 0.09 eV for Cl (3%; 7 molecules; 0.03 eV in the final-state part alone), 0.09 eV for Ti (3%; 3 molecules; 0.10 eV in the final-state part alone) and 0.04 eV for N (1%; 8 molecules; 0.02 eV in the final-state part alone). In tests on Al, Cu or Ru, a line moved by 0.02 eV on average and 0.07 at most with the holes twice as far apart, at the same coverage (6 holes, in PBEsol); by 0.01 eV on average and 0.02 at most with a finer k-mesh (6 holes, in PBEsol); by 0.04 eV on average and 0.14 at most with a cutoff of 600 eV and exact projectors (6 holes, in r²SCAN). At the top of a tall species the holes' distance moved one by 0.11 eV. No thicker slab of a metal was tested. No shift of a surface species from a free molecule was checked against measurements, and such a one also has the error of the face's vacuum level. The lines are for this coverage, and include the field of the species in the other cells. In three PBEsol tests outside metals, a quarter of the coverage moved a line by 0.14 to 0.37 eV, or 14 to 27% of the species' change to the vacuum level. A line also depends on its structure: bonds 0.02 Å shorter moved one molecule's Hf 4f by 0.22 eV.", "substrate": {"about": "Its own lines are of a hole in a supercell of 128 atoms of the bulk crystal, at the slab's calculated lattice. The scales' crystals have lattices of their own, so even a pure metal's line can differ a little from the one that sets its scale.", "binding_energy_eV": {"Ti 2p3/2": {"r²SCAN": 454.73, "RPBE": 454.75, "PBEsol": 454.76}, "N 1s": {"r²SCAN": 397.22, "RPBE": 397.22, "PBEsol": 397.43}}, "clean_face's_work_function_eV": {"r²SCAN": 2.71, "RPBE": 2.63, "PBEsol": 2.91}, "work_function_with_the_species_in_r²SCAN_eV": 3.7}, "lines": [{"line": "Zr 3d5/2", "atom": "Zr1", "which_is": "Zr in ZrCl4, bonded to 4 Cl, and to N of the surface", "atoms_like_it_with_itself": 1, "bond_lengths_ang": {"Cl": [2.49, 2.49, 2.49, 2.49], "surface N": [2.07]}, "height_over_the_clean_face's_outermost_heavy_atom_ang": 2.2, "binding_energy_eV": {"r²SCAN": 180.47, "RPBE": 180.32, "PBEsol": 180.28}, "shifts": [{"from": "free ZrCl4's Zr bonded to 4 Cl", "eV": {"r²SCAN": -6.17, "RPBE": -6.04, "PBEsol": -5.77}, "initial-state_part_in_r²SCAN_eV": -2.63, "final-state_part_in_r²SCAN_eV": -3.54}], "in_r²SCAN": {"bader_charge_without_and_with_the_hole_e": [2.08, 1.73], "species'_gain_of_bader_electrons_with_the_hole": 1.24, "correction_for_the_hole's_images_already_included_eV": 0.0}}, {"line": "Cl 2p3/2", "atom": "Cl2", "which_is": "Cl in ZrCl4, bonded to Zr, and to Ti of the surface", "atoms_like_it_with_itself": 4, "bond_lengths_ang": {"Zr": [2.49], "surface Ti": [2.58]}, "height_over_the_clean_face's_outermost_heavy_atom_ang": 2.5, "binding_energy_eV": {"r²SCAN": 199.47, "RPBE": 199.39, "PBEsol": 199.38}, "shifts": [{"from": "free ZrCl4's Cl bonded to Zr", "eV": {"r²SCAN": -3.82, "RPBE": -3.88, "PBEsol": -3.72}, "initial-state_part_in_r²SCAN_eV": -1.66, "final-state_part_in_r²SCAN_eV": -2.16}], "in_r²SCAN": {"bader_charge_without_and_with_the_hole_e": [-0.7, -0.06], "species'_gain_of_bader_electrons_with_the_hole": 0.63, "correction_for_the_hole's_images_already_included_eV": -0.03}}, {"line": "Ti 2p3/2", "atom": "Ti3", "which_is": "surface Ti bonded to 5 N, and to Cl of the species", "atoms_like_it_with_itself": 4, "bond_lengths_ang": {"N": [2.06, 2.09, 2.13, 2.14, 2.21], "species Cl": [2.58]}, "height_over_the_clean_face's_outermost_heavy_atom_ang": 0.0, "binding_energy_eV": {"r²SCAN": 454.81, "RPBE": 454.82, "PBEsol": 454.82}, "shifts": [{"from": "the substrate's own line", "eV": {"r²SCAN": 0.09, "RPBE": 0.07, "PBEsol": 0.07}, "initial-state_part_in_r²SCAN_eV": 0.15, "final-state_part_in_r²SCAN_eV": -0.06}], "in_r²SCAN": {"bader_charge_without_and_with_the_hole_e": [1.8, 1.43], "correction_for_the_hole's_images_already_included_eV": 0.0}}, {"line": "N 1s", "atom": "N4", "which_is": "surface N bonded to 5 Ti, and to Zr of the species", "atoms_like_it_with_itself": 1, "bond_lengths_ang": {"Ti": [2.07, 2.21, 2.21, 2.21, 2.21], "species Zr": [2.07]}, "height_over_the_clean_face's_outermost_heavy_atom_ang": 0.1, "binding_energy_eV": {"r²SCAN": 397.69, "RPBE": 397.65, "PBEsol": 397.85}, "shifts": [{"from": "the substrate's own line", "eV": {"r²SCAN": 0.47, "RPBE": 0.43, "PBEsol": 0.42}, "initial-state_part_in_r²SCAN_eV": 0.41, "final-state_part_in_r²SCAN_eV": 0.06}], "in_r²SCAN": {"bader_charge_without_and_with_the_hole_e": [-1.87, -1.56], "correction_for_the_hole's_images_already_included_eV": 0.0}}], "agreement_of_the_functionals": {"shifts_whose_sign_they_agree_on": 3, "shifts_whose_sign_they_disagree_on": 0, "other_shifts_within_0.1_eV_of_zero_in_one_or_more": 1, "their_mean_span": "0.16 eV, or 6% of the shifts' mean size"}, "clean_face's_top_atoms'_binding_energies_in_r²SCAN_eV": ["N bonded to 5 Ti, 0.0 Å deep: 396.83", "Ti bonded to 5 N, 0.2 Å deep: 454.80", "N bonded to 6 Ti, 2.2 Å deep: 397.44", "Ti bonded to 6 N, 2.2 Å deep: 454.55"], "structure": {"about": "In Å, with z along the outward normal. The atoms with lines are numbered, and the rest of the species and the slab's nearest atoms follow.", "cell_ang": [[10.77, 0.0, 0.0], [0.0, 10.77, 0.0], [0.0, 0.0, 19.0]], "atoms": ["Zr1 0.00 0.00 0.00", "Cl2 -2.42 -0.48 0.35", "Ti3 0.43 -2.16 -2.21", "N4 0.00 0.00 -2.07", "Cl 2.41 0.48 0.35", "Cl 0.48 -2.42 0.35", "Cl -0.48 2.41 0.35", "N 0.84 -4.18 -2.24", "Ti 0.00 0.00 -4.13", "N 0.41 -2.06 -4.30", "N -1.68 -2.51 -2.23", "N 2.51 -1.67 -2.23", "Ti -2.16 -0.43 -2.21", "Ti -0.43 2.16 -2.21", "Ti 2.16 0.43 -2.21", "Ti 0.83 -4.12 -4.35", "Ti -1.26 -4.57 -2.35", "Ti 2.92 -3.73 -2.34", "Ti -1.64 -2.46 -4.34", "Ti 2.46 -1.64 -4.34", "N -2.51 1.68 -2.23", "N 1.68 2.51 -2.23", "N -2.06 -0.41 -4.30", "N -0.41 2.06 -4.30", "N 2.06 0.41 -4.30", "N -4.18 -0.84 -2.24", "N -0.84 4.18 -2.24", "N 4.18 0.84 -2.24"]}, "run_times": ["the ground state of a slab in VASP, in PBEsol and then RPBE and then r²SCAN (109 atoms): 3,782 s on 16 vCPUs (AMD EPYC).", "a core hole of a slab in VASP, in PBEsol and then RPBE and then r²SCAN, 4 runs (109 atoms): 2,600 to 3,221 s each on 16 vCPUs (AMD EPYC, Intel Xeon)."]}